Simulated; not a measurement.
{"formula": "Ba2Pd4AuSn3", "space_group": "P-4m2", "property": "Mössbauer parameters", "of": {"nucleus": "119Sn"}, "method": {"name": "r²SCAN", "program": "dft", "known_error": "In our tests its isomer shifts missed 27 measured ones by 0.12 mm/s on average, and its splittings were typically a quarter off, and too large for tin(II)."}, "notes": ["The parameters are for atoms at rest. Velocities are for the γ ray of 23.87 keV. The splitting has the sign of eQVzz, for the excited level's tabulated quadrupole moment Q of −132 mb (Stone, IAEA, INDC(NDS)-0833, 2021). A site's number counts its element's sites in the structure's order.", "The isomer shift is against CaSnO₃ or SnO₂, from the density at the nucleus by a straight line that is fitted to the measured shifts of 27 sites. How well it ranks similar crystals hasn't been tested.", "Spin–orbit coupling is left out, which can move the gradients at and beside Au and Sn. In our tests it moved some heavy elements' by next to nothing, and Bi's in Bi₂Se₃ by over half."], "values": {"sites": {"Sn1": {"isomer_shift_mm_per_s": 2.14, "quadrupole_splitting_mm_per_s": 1.11, "Vzz_1e21_V_per_m2": -13.4, "asymmetry": 0, "Vzz_axis": "along c"}, "Sn2": {"isomer_shift_mm_per_s": 1.88, "quadrupole_splitting_mm_per_s": 0.27, "Vzz_1e21_V_per_m2": -3.13, "asymmetry": 0.43, "Vzz_axis": "along c (towards a neighbouring Pd)"}}, "mean_isomer_shift_mm_per_s": 1.96}, "structure": {"cell": {"a": 4.769, "c": 10.609}, "sites": [["Ba", "2g", 0, 0.5, 0.2545], ["Pd", "1a", 0, 0, 0], ["Pd", "1b", 0.5, 0.5, 0], ["Pd", "2g", 0, 0.5, 0.6317], ["Au", "1c", 0.5, 0.5, 0.5], ["Sn", "1d", 0, 0, 0.5], ["Sn", "2g", 0, 0.5, 0.885]], "relaxed_in": "r²SCAN", "starting_structure": "a calculated one from the Alexandria database"}, "ground_state": {"method": "r²SCAN", "program": "dft", "energy_above_hull_meV_per_atom": 37, "magnetic_order": "none"}, "notes_on_the_results": {"notes": ["By Löwdin's projections, Sn1's valence shell holds 1.46 s and 2.72 p electrons, of which the p orbital along the axis of Vzz holds 0.96 electrons, and the two across it 0.88 each on average; Sn2's valence shell holds 1.39 s and 2.74 p electrons, of which the p orbital along the axis of Vzz holds 0.94 electrons, and the two across it 0.90 each on average. These counts move charge from anions to cations, so they compare only between sites with like neighbours, and to about 0.03 electron. In our tests an imbalance of under 0.2 electron followed the gradient poorly. In a few test crystals an s electron was worth about +3.6 mm/s of shift, and a p electron −0.4."]}, "run_times": {"this_property": ["r²SCAN single point with electric field gradients, 2 runs (10 atoms): 25 s (768 k-points) and 35 s (1,620 k-points) on 16 vCPUs (AMD EPYC).", "r²SCAN single point (10 atoms, 384 k-points): 57 s on 4 vCPUs (AMD EPYC).", "Together these used 20 vCPU-minutes."]}}